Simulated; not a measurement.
{"series": "Si2H6* + Cl* → SiH3SiH2* + HCl* on TaSi₂(10-12)", "what_changes": "the layer that covers the face", "about": "These values are gathered from the members' own records, and the series may have further members that aren't given here. A pair of members is compared in the methods that have both. The methods disagree on it if two put it in opposite orders, each by more than any stated margin, and it's otherwise too close to tell if one is within that margin. Signs are counted likewise. A percentage is null where the mean size is within the margin. Agreement between methods doesn't show that they're right.", "quantities": [{"quantity": "the top above the reactants, in eV", "methods_and_checks": ["Plane-wave PAW DFT. rev-vdW-DF2 made the structures and vibrations, from starts that learned potentials proposed, and r²SCAN+rVV10, optB88-vdW and RPBE are single points on those structures. optB88-vdW is close kin to rev-vdW-DF2, so their agreement shows little. RPBE has no dispersion, so it binds large fragments too weakly, to the slab and to each other. A star marks what is adsorbed. Energies are electronic, with no zero-point energy unless they say so. PET-MAD ran with D3 dispersion. A covered cell keeps its whole layer, and no barrier to getting through that is counted. Against 15 barriers of small molecules on Ru, Rh, Ir and NiAl, derived from measurements (three are those of functionals that match molecular beams, one of them RPBE), the mean absolute error was 0.41 eV (46% of the mean size) in rev-vdW-DF2, 0.50 (55%) in r²SCAN+rVV10, 0.35 (39%) in optB88-vdW and 0.16 (18%) in RPBE. On average rev-vdW-DF2 put the 7 from the gas 0.56 eV (77%) too low, the 5 splittings on the surface 0.29 eV (31%) too low and the 3 recombinations 0.28 eV (22%) too high. In rev-vdW-DF2, 29 differences between them of over 0.2 eV (0.87 on average) were 58% off, and 86% had the right sign. So rev-vdW-DF2 missed our pass mark (0.2 eV and 25%, with differences under 50% off and 85% right in sign). RPBE met it. Trends between faces are barely tested. No measured case had a halogen, a precursor or a large ligand, or was on Mo or a silicide. That check is of clean faces. Among spectators only two values were checked, water's binding among O on Ru and CO's barrier to burning among O on Rh (with 0.44 of a layer, against the measured 0.5), and the mean absolute error was 0.18 eV (20% of the mean size) in rev-vdW-DF2, 0.33 (37%) in r²SCAN+rVV10, 0.18 (21%) in optB88-vdW and 0.27 (30%) in RPBE. These are too few for a pass."], "members": [{"member": "none", "r²SCAN+rVV10": 2.45, "optB88-vdW": 2.03, "RPBE": 1.95}, {"member": "Cl*, 14 in the cell, or 9.2 a nm²", "note": "Its own record lists doubts. ", "rev-vdW-DF2": 2.83, "r²SCAN+rVV10": 3.01, "optB88-vdW": 2.98, "RPBE": 3.52}]}]}